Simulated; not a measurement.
{"material": "amorphous SiO₂/largely crystalline HfO₂ with an oxide layer of 75% Sc and 25% In", "family": "dipole layers between amorphous silica and largely crystalline hafnia", "design": {"dopant": "Sc", "codopant": "In", "share": 25}, "added_cations_1e14_per_cm2": {"In": 1.81, "Sc": 5.44}, "method": "Learned potentials made this structure. NEP89 quenched the two films, and PET-MAD relaxed them, and then, with every mass set to 25 u, melted the middle of the stack at 5000 K, held it at 3200 K for 4.5 ps, cooled it to 1400 K in 9 ps and then to 100 K, and relaxed it. r²SCAN at 500 eV (PAW, Γ point, dipole correction) then relaxed it for up to 12 steps, towards 0.12 eV/Å. Atoms tagged 0 stayed where the potentials put them, and those tagged 2 moved as one body. The undoped stacks' and crystalline oxides' values were calculated beforehand in the DFT code, with the same PAW files. A threshold shift is the vacuum step of a blank, which is the same stack with a layer of HfO₂, less this stack's.", "check_against_measurements": "This method missed its check: for six elements, differences between mean shifts were 0.32 V off, where 0.25 was allowed and predicting no change gives 0.44. That supports a large change's direction, and not its size. The other quantities are unchecked. No measured shift was compared for In. Measured with Sc alone, in other stacks: −0.05 V for a whole film of its oxide, with fixed charge taken out (Adachi et al., ECS Transactions 11(4), 157, 2007).", "limits": "There is no silicon channel, gate metal or fixed charge, and the layer was put at the interface by hand. The potentials have no explicit long-range electrostatics. PET-MAD's energies favour large dipoles more than r²SCAN's do, so it probably exaggerates differences between layers. The slab's free faces can set its gap. The melt's height is fixed by an assumed volume for each oxide, which the added thickness mostly repeats.", "note": "This is one small glass. Its step scatters from glass to glass by 0.6 to 1.2 V, depending on the layer, so only the mean of many is a prediction. A state's shares are as the DFT code divides it among the atoms, and another division would give other shares.", "zero_of_the_shifts": "The blank only adds HfO₂ to HfO₂, which should shift nothing, yet its vacuum step lies 0.26 ± 0.05 V from that of the stack with no layer, for an unknown cause. So the zero of these shifts is unsure by about that much, and those from the blank were mostly more negative than the measured ones. This layer's mean shift is negative from the blank and positive from the stack with no layer, so the calculation doesn't show which way it moves a threshold.", "threshold_shift_of_all_cells_V": {"mean": -0.006, "standard_error": 0.071, "cells": 124, "mean_from_the_stack_with_no_layer": 0.261}, "r2SCAN": {"vacuum_step_hafnia_less_silica_eV": -0.763, "slab_gap_eV": 3.597, "highest_filled_state_shares": {"O": 0.95, "Si": 0.0, "Hf": 0.05, "Sc": 0.0, "In": 0.0}, "lowest_empty_state_shares": {"O": 0.53, "Si": 0.06, "Hf": 0.08, "Sc": 0.07, "In": 0.26}, "threshold_shift_V": -0.927, "largest_force_left_eV_per_angstrom": 1.106, "dopants": {"In": {"effective_coordination_number": 4.46, "oxygen_bond_angstrom": 2.123, "share_of_its_oxygens_on_Si": 0.6, "share_of_its_oxygens_on_Hf": 0.5}, "Sc": {"effective_coordination_number": 4.97, "oxygen_bond_angstrom": 2.075, "share_of_its_oxygens_on_Si": 0.33, "share_of_its_oxygens_on_Hf": 0.78}}, "Si_O_Si_bridges": 42, "oxygens_on_one_Si": 12, "O_O_bonds": 0}, "structure_from_the_learned_potentials": {"cell_angstrom": [10.5, 10.5, 29.0], "elements": "O O O O O O O O O Si O O Si Si O Si Si Si O O O O O O O Si O O O O O Si O O O O O O O O O O Si Si Si O Si O O O Si O O O Si Si O O Si Si Si O Si O Si Si O O Si O Si Si O Hf O O O O O O O Hf Hf O O O Hf Hf O Hf O O O Hf Hf O Hf O O O Hf O O O O O O Hf O O O O Hf O O Hf O Hf Hf O O O O Hf O Hf O O O O O Hf O Hf Hf O Hf Hf O Hf O Hf O O O Sc O O O Sc In Sc O O In Sc O O Sc O Sc O O O", "tags": "10010001001010111010110111011000110111100011001000000010111011111011000022212112122111212112221111111212121121222111112212211211122222122122212211111111111111111111", "positions_angstrom": [[2.965, 2.059, 10.692], [7.977, 2.748, 7.035], [0.426, 9.484, 7.618], [1.398, 1.95, 12.757], [2.584, 2.646, 5.908], [4.185, 0.449, 6.369], [9.515, 9.741, 5.431], [1.654, 5.86, 10.04], [2.039, 4.202, 7.934], [7.746, 1.691, 8.231], [10.227, 10.314, 12.294], [6.371, 1.012, 7.774], [2.239, 0.981, 9.675], [0.568, 9.525, 5.991], [2.712, 2.68, 16.064], [5.26, 4.82, 9.814], [1.65, 5.761, 11.66], [9.56, 9.828, 8.405], [5.364, 0.592, 10.31], [1.297, 8.131, 5.494], [8.621, 6.178, 10.238], [3.036, 10.082, 9.858], [8.597, 4.931, 5.794], [9.202, 7.838, 12.132], [7.449, 2.174, 9.749], [2.723, 2.782, 12.105], [0.085, 3.268, 6.406], [5.902, 4.3, 13.495], [5.516, 5.676, 11.207], [8.351, 9.051, 7.65], [9.152, 0.88, 8.235], [5.559, 10.349, 7.027], [3.802, 2.685, 13.32], [0.071, 5.627, 12.075], [2.138, 6.81, 7.67], [0.719, 1.127, 10.298], [9.55, 9.334, 9.947], [7.94, 5.367, 12.518], [2.345, 4.322, 11.979], [9.245, 4.48, 8.378], [2.243, 1.184, 8.06], [7.773, 6.522, 7.745], [9.133, 6.279, 11.762], [3.688, 10.021, 14.736], [9.147, 3.828, 6.869], [1.614, 5.299, 5.611], [6.305, 5.637, 12.639], [8.038, 7.598, 5.408], [1.598, 0.23, 5.658], [6.657, 4.666, 9.005], [1.607, 3.85, 6.416], [4.051, 5.562, 8.928], [10.165, 6.702, 6.774], [6.602, 9.758, 5.887], [6.093, 1.992, 10.64], [1.216, 6.734, 6.334], [9.474, 2.375, 12.198], [2.512, 8.191, 17.703], [4.652, 9.707, 9.778], [2.69, 1.112, 6.491], [4.607, 3.706, 14.379], [2.44, 6.943, 12.384], [9.124, 9.343, 11.523], [4.939, 8.469, 10.718], [0.109, 1.316, 11.813], [8.066, 5.465, 8.925], [5.103, 3.283, 10.34], [7.671, 9.933, 11.814], [8.619, 6.443, 6.372], [5.19, 9.317, 8.259], [2.451, 5.576, 8.682], [8.099, 9.102, 6.038], [5.53, 3.92, 21.774], [4.061, 7.421, 23.162], [2.765, 2.174, 23.537], [6.904, 5.678, 19.782], [5.207, 9.17, 23.587], [9.655, 7.559, 19.045], [9.105, 3.513, 17.962], [8.06, 3.922, 21.584], [7.015, 9.204, 19.931], [6.647, 5.67, 22.065], [1.396, 2.174, 22.062], [4.357, 10.199, 18.508], [1.337, 3.708, 17.979], [2.266, 0.332, 14.816], [1.397, 9.172, 22.06], [1.207, 2.236, 14.954], [10.458, 2.17, 23.588], [2.719, 0.313, 19.469], [6.363, 3.758, 17.866], [2.766, 9.175, 23.534], [2.764, 5.676, 23.536], [4.06, 0.42, 23.164], [4.417, 8.59, 17.27], [5.36, 6.961, 16.201], [2.661, 3.87, 19.425], [10.265, 1.574, 16.131], [3.699, 4.987, 18.021], [9.566, 0.791, 19.125], [9.557, 5.309, 16.224], [2.81, 7.422, 21.577], [1.581, 9.17, 19.923], [5.205, 5.67, 23.587], [1.481, 2.093, 19.93], [8.015, 5.673, 23.541], [6.9, 2.185, 19.956], [8.413, 10.253, 16.009], [0.28, 3.923, 21.775], [1.6, 5.653, 19.931], [0.281, 7.423, 21.774], [10.459, 9.172, 23.587], [9.311, 7.422, 23.167], [0.734, 6.193, 17.132], [3.834, 2.244, 18.971], [7.702, 0.459, 19.358], [8.361, 3.931, 15.139], [1.091, 7.304, 18.953], [4.059, 3.92, 23.165], [8.061, 0.422, 21.583], [7.727, 6.076, 17.331], [8.017, 2.174, 23.542], [8.062, 7.421, 21.583], [0.23, 2.012, 18.112], [1.663, 0.516, 17.734], [6.648, 2.172, 22.067], [5.391, 7.453, 18.658], [0.641, 4.164, 15.251], [3.702, 4.873, 14.958], [2.81, 0.422, 21.578], [5.532, 0.422, 21.775], [9.313, 0.421, 23.166], [0.282, 0.422, 21.771], [1.396, 5.674, 22.061], [5.576, 5.701, 17.738], [5.207, 2.171, 23.592], [6.648, 9.172, 22.064], [7.727, 3.897, 19.347], [5.534, 7.421, 21.774], [9.31, 3.921, 23.169], [8.016, 9.174, 23.54], [7.719, 7.555, 18.992], [2.808, 3.922, 21.581], [10.458, 5.672, 23.59], [5.952, 7.001, 13.402], [7.36, 2.751, 16.322], [4.72, 10.492, 15.936], [8.974, 6.642, 15.025], [4.52, 9.863, 13.35], [6.615, 0.089, 13.272], [4.345, 1.733, 17.07], [7.252, 7.433, 15.505], [3.22, 8.591, 15.342], [6.526, 1.973, 12.215], [4.232, 7.864, 12.492], [1.471, 9.484, 16.328], [10.126, 9.328, 16.023], [7.73, 1.356, 14.611], [2.246, 4.818, 16.405], [5.407, 2.817, 15.519], [7.985, 3.0, 13.327], [7.341, 9.272, 14.661], [7.595, 8.775, 17.247], [7.423, 1.005, 17.38]]}, "structure_after_r2SCAN": {"cell_angstrom": [10.5, 10.5, 29.0], "elements": "O O O O O O O O O Si O O Si Si O Si Si Si O O O O O O O Si O O O O O Si O O O O O O O O O O Si Si Si O Si O O O Si O O O Si Si O O Si Si Si O Si O Si Si O O Si O Si Si O Hf O O O O O O O Hf Hf O O O Hf Hf O Hf O O O Hf Hf O Hf O O O Hf O O O O O O Hf O O O O Hf O O Hf O Hf Hf O O O O Hf O Hf O O O O O Hf O Hf Hf O Hf Hf O Hf O Hf O O O Sc O O O Sc In Sc O O In Sc O O Sc O Sc O O O", "tags": "10010001001010111010110111011000110111100011001000000010111011111011000022212112122111212112221111111212121121222111112212211211122222122122212211111111111111111111", "positions_angstrom": [[2.897, 1.996, 10.61], [7.977, 2.748, 7.035], [0.426, 9.484, 7.618], [1.341, 1.793, 12.664], [2.584, 2.646, 5.908], [4.185, 0.449, 6.369], [9.515, 9.741, 5.431], [1.62, 5.855, 10.016], [2.039, 4.202, 7.934], [7.746, 1.691, 8.231], [10.154, 10.23, 12.266], [6.371, 1.012, 7.774], [2.217, 0.877, 9.635], [0.568, 9.525, 5.991], [2.678, 2.32, 15.73], [5.233, 4.764, 9.757], [1.585, 5.69, 11.624], [9.56, 9.828, 8.405], [5.294, 0.528, 10.27], [1.297, 8.131, 5.494], [8.628, 6.215, 10.203], [2.996, 9.977, 9.814], [8.597, 4.931, 5.794], [9.136, 7.787, 12.142], [7.415, 2.148, 9.742], [2.608, 2.698, 12.014], [0.085, 3.268, 6.406], [5.887, 4.203, 13.4], [5.441, 5.57, 11.166], [8.351, 9.051, 7.65], [9.152, 0.88, 8.235], [5.559, 10.349, 7.027], [3.75, 2.65, 13.132], [0.017, 5.583, 12.049], [2.138, 6.81, 7.67], [0.688, 0.954, 10.212], [9.546, 9.259, 9.919], [7.905, 5.236, 12.379], [2.192, 4.215, 11.9], [9.245, 4.48, 8.378], [2.243, 1.184, 8.06], [7.773, 6.522, 7.745], [9.088, 6.235, 11.746], [3.5, 9.794, 14.57], [9.147, 3.828, 6.869], [1.614, 5.299, 5.611], [6.29, 5.523, 12.542], [8.038, 7.598, 5.408], [1.598, 0.23, 5.658], [6.657, 4.666, 9.005], [1.607, 3.85, 6.416], [4.051, 5.562, 8.928], [10.165, 6.702, 6.774], [6.602, 9.758, 5.887], [6.015, 1.932, 10.558], [1.216, 6.734, 6.334], [9.45, 2.284, 11.956], [2.282, 7.726, 17.337], [4.614, 9.625, 9.771], [2.69, 1.112, 6.491], [4.68, 3.428, 14.221], [2.421, 6.795, 12.403], [9.059, 9.266, 11.475], [4.872, 8.389, 10.724], [0.067, 1.189, 11.698], [8.066, 5.465, 8.925], [5.037, 3.206, 10.188], [7.598, 9.858, 11.672], [8.619, 6.443, 6.372], [5.19, 9.317, 8.259], [2.451, 5.576, 8.682], [8.099, 9.102, 6.038], [5.133, 3.285, 21.385], [3.663, 6.786, 22.772], [2.368, 1.538, 23.147], [6.601, 5.062, 19.46], [4.81, 8.535, 23.198], [9.34, 6.804, 18.639], [8.723, 2.869, 17.785], [7.662, 3.287, 21.195], [6.611, 8.516, 19.611], [6.25, 5.035, 21.676], [0.999, 1.538, 21.672], [4.194, 9.519, 18.494], [1.012, 3.086, 17.552], [2.005, -0.046, 14.549], [1.0, 8.537, 21.67], [1.044, 1.831, 14.844], [10.061, 1.535, 23.199], [2.46, -0.284, 19.09], [5.972, 3.23, 17.43], [2.368, 8.54, 23.145], [2.366, 5.041, 23.146], [3.663, -0.215, 22.775], [4.193, 8.165, 17.008], [5.195, 6.788, 15.786], [2.3, 3.29, 19.058], [9.934, 1.146, 15.885], [3.412, 4.445, 17.799], [9.014, -0.004, 18.364], [9.342, 5.063, 15.944], [2.413, 6.787, 21.188], [1.204, 8.598, 19.538], [4.808, 5.034, 23.198], [1.084, 1.491, 19.57], [7.617, 5.038, 23.152], [6.462, 1.509, 19.557], [8.349, 9.961, 15.881], [-0.117, 3.288, 21.386], [1.201, 5.03, 19.546], [-0.116, 6.788, 21.385], [10.061, 8.537, 23.198], [8.914, 6.787, 22.778], [0.612, 5.75, 16.792], [3.478, 1.645, 18.635], [7.151, -0.262, 18.837], [8.273, 3.667, 14.919], [0.802, 6.76, 18.637], [3.662, 3.284, 22.776], [7.663, -0.213, 21.193], [7.393, 5.618, 16.906], [7.619, 1.539, 23.153], [7.664, 6.786, 21.194], [-0.127, 1.399, 17.891], [1.347, -0.018, 17.384], [6.25, 1.537, 21.678], [5.087, 6.778, 18.228], [0.507, 3.773, 14.941], [4.048, 4.534, 15.263], [2.413, -0.213, 21.189], [5.135, -0.213, 21.386], [8.916, -0.215, 22.776], [-0.116, -0.213, 21.382], [0.998, 5.038, 21.672], [5.207, 5.201, 17.054], [4.81, 1.536, 23.202], [6.251, 8.536, 21.675], [7.262, 3.247, 19.047], [5.137, 6.786, 21.384], [8.913, 3.286, 22.779], [7.619, 8.539, 23.15], [7.381, 6.893, 18.737], [2.41, 3.287, 21.191], [10.06, 5.037, 23.2], [5.992, 6.909, 13.275], [7.358, 2.34, 16.038], [4.322, 10.161, 15.933], [8.83, 6.393, 14.75], [4.451, 9.833, 13.256], [6.53, -0.02, 13.153], [4.443, 1.565, 16.839], [7.09, 7.24, 15.263], [3.122, 8.25, 14.913], [6.42, 1.903, 12.13], [4.185, 7.771, 12.525], [1.268, 8.959, 15.965], [9.913, 8.809, 15.772], [7.788, 1.115, 14.347], [2.045, 4.352, 16.157], [5.461, 2.263, 15.053], [7.968, 2.82, 13.113], [7.209, 9.105, 14.514], [7.368, 8.465, 17.119], [6.834, 0.601, 16.973]]}, "run_times": ["melt and quench of 2 cells with the learned potential PET-MAD, 64 runs (164 atoms): 2,433 to 5,319 s each on 4 vCPUs (AMD EPYC, Intel Xeon).", "r²SCAN relaxation, 126 runs (164 atoms): 102 to 1,076 s each on 16 vCPUs (AMD EPYC, Intel Xeon).", "HSE06 single point, 4 runs (164 atoms): 652 to 1,494 s each on 16 vCPUs (AMD EPYC, Intel Xeon)."]}